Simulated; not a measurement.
{"formula": "Zr4CON2", "space_group": "P2/m", "property": "band gap", "method": {"name": "HSE06, without phonons or spin–orbit coupling", "program": "dft", "known_error": "In our tests HSE06 closed several narrow gaps, of up to 0.3 eV, and an optical one of 0.75 eV. A zero can also be false where the real crystal has a lower symmetry."}, "notes": ["The calculation keeps the crystal's symmetry, so it could miss a gap that needs orbitals or charges to order, or atoms to pair."], "values": {"band_gap_eV": 0.0}, "structure": {"cell": {"a": 5.642, "b": 3.266, "c": 5.681, "beta": 109.38}, "sites": [["Zr", "2m", 0.2624, 0, 0.767], ["Zr", "2n", 0.2527, 0.5, 0.2408], ["C", "1a", 0, 0, 0], ["O", "1f", 0, 0.5, 0.5], ["N", "1e", 0.5, 0.5, 0], ["N", "1g", 0.5, 0, 0.5]], "relaxed_in": "r²SCAN", "starting_structure": "a calculated one from the Alexandria database"}, "ground_state": {"method": "r²SCAN", "program": "dft", "energy_above_hull_meV_per_atom": 48, "band_gap_eV": 0.0, "magnetic_order": "none"}, "run_times": {"this_property": ["HSE06 single point with band energies (8 atoms, 128 k-points, bands at 9 k-points): 14 s on 16 vCPUs (AMD EPYC)."]}}